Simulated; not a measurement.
{"material": "amorphous SiO₂/largely crystalline HfO₂ with an oxide layer of 75% Ta and 25% Sc", "family": "dipole layers between amorphous silica and largely crystalline hafnia", "design": {"dopant": "Sc", "codopant": "Ta", "share": 75}, "added_cations_1e14_per_cm2": {"Sc": 1.81, "Ta": 5.44}, "method": "Learned potentials made this structure. NEP89 quenched the two films, and PET-MAD relaxed them, and then, with every mass set to 25 u, melted the middle of the stack at 5000 K, held it at 3200 K for 4.5 ps, cooled it to 1400 K in 9 ps and then to 100 K, and relaxed it. r²SCAN at 500 eV (PAW, Γ point, dipole correction) then relaxed it for up to 12 steps, towards 0.12 eV/Å. Atoms tagged 0 stayed where the potentials put them, and those tagged 2 moved as one body. The undoped stacks' and crystalline oxides' values were calculated beforehand in the DFT code, with the same PAW files. A threshold shift is the vacuum step of a blank, which is the same stack with a layer of HfO₂, less this stack's.", "check_against_measurements": "This method missed its check: for six elements, differences between mean shifts were 0.32 V off, where 0.25 was allowed and predicting no change gives 0.44. That supports a large change's direction, and not its size. The other quantities are unchecked. Measured with Sc alone, in other stacks: −0.05 V for a whole film of its oxide, with fixed charge taken out (Adachi et al., ECS Transactions 11(4), 157, 2007).", "limits": "There is no silicon channel, gate metal or fixed charge, and the layer was put at the interface by hand. The potentials have no explicit long-range electrostatics. PET-MAD's energies favour large dipoles more than r²SCAN's do, so it probably exaggerates differences between layers. The slab's free faces can set its gap. The melt's height is fixed by an assumed volume for each oxide, which the added thickness mostly repeats.", "note": "This is one small glass. Its step scatters from glass to glass by 0.6 to 1.2 V, depending on the layer, so only the mean of many is a prediction. A state's shares are as the DFT code divides it among the atoms, and another division would give other shares.", "zero_of_the_shifts": "The blank only adds HfO₂ to HfO₂, which should shift nothing, yet its vacuum step lies 0.26 ± 0.05 V from that of the stack with no layer, for an unknown cause. So the zero of these shifts is unsure by about that much, and those from the blank were mostly more negative than the measured ones. This layer's mean shift is negative from the blank and positive from the stack with no layer, so the calculation doesn't show which way it moves a threshold.", "threshold_shift_of_all_cells_V": {"mean": -0.075, "standard_error": 0.071, "cells": 124, "mean_from_the_stack_with_no_layer": 0.193}, "r2SCAN": {"vacuum_step_hafnia_less_silica_eV": -0.591, "slab_gap_eV": 3.377, "highest_filled_state_shares": {"O": 0.94, "Si": 0.0, "Hf": 0.06, "Sc": 0.0, "Ta": 0.0}, "lowest_empty_state_shares": {"O": 0.33, "Si": 0.01, "Hf": 0.07, "Sc": 0.05, "Ta": 0.55}, "threshold_shift_V": -1.054, "largest_force_left_eV_per_angstrom": 0.149, "dopants": {"Sc": {"effective_coordination_number": 3.9, "oxygen_bond_angstrom": 1.994, "share_of_its_oxygens_on_Si": 0.38, "share_of_its_oxygens_on_Hf": 0.5}, "Ta": {"effective_coordination_number": 4.93, "oxygen_bond_angstrom": 1.928, "share_of_its_oxygens_on_Si": 0.25, "share_of_its_oxygens_on_Hf": 0.61}}, "Si_O_Si_bridges": 42, "oxygens_on_one_Si": 12, "O_O_bonds": 0}, "structure_from_the_learned_potentials": {"cell_angstrom": [10.5, 10.5, 29.0], "elements": "O O O O O O Si Si Si O O O Si O Si Si Si Si O O O O O Si O O O Si O O Si O O O Si O O O Si O O Si O O O O O Si Si O Si O O O O O Si O O Si O Si O Si Si Si O O Si O O O O Hf Hf O Hf Hf O O Hf O O O Hf O O O O O O O Hf O Hf O O O O O Hf Hf O O O Hf Hf Hf O Hf O Hf O O O Hf O Hf O O O O O Hf O O O O O Hf O O Hf O Hf O O O Hf O O Hf Hf O Sc O O O O O O O Ta O O O O Ta Ta O O Ta O Ta O O Ta O Sc O", "tags": "11001100000011010001100001110101101101101100000100001011100001010101011112222112122221212122212121222122211211112112121221211112221211111111221211111111111111111111111111", "positions_angstrom": [[1.536, 3.707, 11.065], [3.072, 5.606, 10.618], [2.245, 6.961, 5.828], [9.739, 0.756, 5.042], [0.602, 1.381, 10.87], [6.742, 10.177, 10.26], [4.377, 3.445, 6.61], [8.325, 4.834, 6.39], [2.793, 5.748, 6.757], [3.972, 4.904, 5.978], [1.731, 2.239, 8.68], [9.006, 8.667, 5.37], [4.179, 2.486, 13.108], [4.117, 0.265, 9.922], [6.05, 4.673, 8.618], [4.852, 8.111, 11.858], [5.438, 9.182, 6.446], [8.047, 7.608, 6.167], [8.058, 1.578, 6.813], [1.8, 3.805, 15.662], [4.112, 7.86, 10.428], [2.16, 9.079, 7.579], [0.265, 2.458, 6.618], [9.608, 6.411, 8.401], [4.755, 3.789, 8.17], [7.241, 4.122, 9.686], [4.529, 9.664, 12.224], [0.515, 10.302, 10.993], [3.973, 8.956, 5.771], [8.822, 4.146, 11.96], [6.451, 1.424, 6.69], [8.77, 2.504, 14.286], [5.819, 6.694, 15.225], [10.213, 9.863, 7.249], [8.743, 4.358, 10.322], [9.848, 3.322, 9.679], [1.187, 9.284, 5.171], [5.472, 5.96, 9.376], [6.62, 5.256, 15.358], [9.506, 5.06, 7.503], [9.28, 5.883, 9.914], [2.536, 4.706, 11.853], [5.422, 9.258, 8.089], [1.712, 4.614, 7.229], [3.032, 2.526, 6.496], [6.487, 8.022, 6.04], [5.645, 2.652, 5.978], [3.948, 6.475, 9.58], [9.346, 2.083, 5.952], [3.34, 6.514, 8.069], [2.411, 8.58, 6.043], [6.914, 4.845, 7.237], [6.443, 7.92, 11.744], [8.411, 7.38, 7.776], [0.628, 9.46, 9.661], [8.414, 8.772, 15.676], [0.823, 2.712, 10.019], [0.404, 7.352, 8.172], [8.251, 6.157, 5.453], [1.647, 2.975, 7.251], [6.047, 0.08, 5.887], [3.47, 0.051, 11.395], [5.942, 1.275, 8.223], [8.768, 4.009, 13.59], [10.173, 9.781, 5.628], [5.563, 10.486, 9.159], [8.738, 3.546, 5.468], [5.747, 2.256, 13.11], [0.667, 8.96, 8.193], [7.77, 5.894, 16.349], [1.964, 9.906, 11.696], [3.81, 3.939, 12.508], [1.557, 4.323, 20.066], [2.018, 4.387, 22.426], [9.016, 4.381, 22.432], [0.267, 0.246, 22.134], [0.272, 6.971, 23.527], [6.948, 8.114, 19.849], [5.857, 6.632, 20.514], [7.27, 5.496, 22.147], [0.299, 8.408, 19.696], [7.27, 0.247, 22.141], [5.521, 5.827, 23.958], [0.251, 2.968, 21.943], [3.768, 1.718, 23.527], [8.792, 8.053, 12.839], [2.017, 0.578, 23.944], [0.747, 2.618, 17.995], [5.515, 3.015, 23.911], [2.002, 9.303, 20.372], [2.027, 8.271, 23.89], [3.786, 8.22, 21.939], [0.263, 1.719, 23.526], [8.863, 9.306, 20.137], [3.777, 6.973, 23.526], [0.203, 10.183, 14.03], [9.022, 8.268, 23.904], [1.656, 1.432, 19.991], [2.023, 5.831, 23.95], [2.01, 3.017, 23.893], [5.522, 9.632, 22.422], [3.673, 8.37, 19.694], [9.018, 0.573, 23.952], [3.771, 0.247, 22.132], [5.527, 8.269, 23.902], [3.752, 3.328, 16.327], [1.982, 0.699, 18.108], [5.521, 4.382, 22.435], [3.592, 9.919, 18.228], [5.398, 0.304, 17.578], [3.395, 6.382, 19.728], [7.305, 3.099, 19.781], [5.513, 0.572, 23.95], [9.158, 1.657, 19.733], [8.16, 7.298, 18.384], [7.266, 1.719, 23.534], [0.471, 5.647, 16.922], [9.018, 9.632, 22.425], [5.44, 9.416, 20.219], [9.025, 5.825, 23.956], [3.776, 2.968, 21.946], [7.145, 9.598, 18.01], [3.774, 5.495, 22.142], [5.14, 5.458, 19.09], [3.286, 1.426, 12.221], [5.522, 3.891, 20.319], [9.074, 3.697, 17.127], [9.009, 3.016, 23.91], [7.264, 2.966, 21.949], [2.02, 9.637, 22.419], [10.442, 6.443, 19.366], [0.268, 5.493, 22.141], [1.81, 5.81, 18.541], [0.347, 7.284, 14.764], [10.259, 2.63, 16.12], [9.143, 4.147, 20.067], [6.814, 1.435, 18.726], [0.097, 10.072, 18.404], [6.934, 7.818, 16.723], [7.063, 4.706, 18.565], [0.266, 8.218, 21.941], [7.274, 6.973, 23.533], [8.992, 5.439, 18.125], [7.276, 8.217, 21.944], [6.968, 1.461, 14.376], [4.266, 7.338, 13.159], [3.519, 4.746, 17.775], [1.873, 7.818, 18.425], [5.913, 1.187, 15.972], [2.948, 9.281, 14.78], [9.08, 1.054, 16.839], [5.503, 7.388, 18.201], [4.083, 7.839, 14.994], [5.265, 8.979, 16.108], [10.075, 4.548, 14.429], [3.766, 1.819, 17.604], [3.49, 2.165, 14.56], [0.427, 2.812, 19.884], [7.712, 9.385, 11.774], [1.376, 1.032, 16.155], [7.313, 10.341, 13.237], [9.688, 8.652, 14.338], [9.493, 10.012, 11.425], [8.709, 0.289, 18.476], [7.393, 4.756, 14.027], [1.813, 5.418, 13.13], [1.199, 5.545, 15.009], [5.534, 4.155, 15.831], [2.05, 0.447, 14.397], [2.892, 6.504, 15.559]]}, "structure_after_r2SCAN": {"cell_angstrom": [10.5, 10.5, 29.0], "elements": "O O O O O O Si Si Si O O O Si O Si Si Si Si O O O O O Si O O O Si O O Si O O O Si O O O Si O O Si O O O O O Si Si O Si O O O O O Si O O Si O Si O Si Si Si O O Si O O O O Hf Hf O Hf Hf O O Hf O O O Hf O O O O O O O Hf O Hf O O O O O Hf Hf O O O Hf Hf Hf O Hf O Hf O O O Hf O Hf O O O O O Hf O O O O O Hf O O Hf O Hf O O O Hf O O Hf Hf O Sc O O O O O O O Ta O O O O Ta Ta O O Ta O Ta O O Ta O Sc O", "tags": "11001100000011010001100001110101101101101100000100001011100001010101011112222112122221212122212121222122211211112112121221211112221211111111221211111111111111111111111111", "positions_angstrom": [[1.493, 3.692, 11.029], [3.064, 5.584, 10.556], [2.245, 6.961, 5.828], [9.739, 0.756, 5.042], [0.348, 1.433, 10.778], [6.579, 10.221, 10.277], [4.377, 3.445, 6.61], [8.325, 4.834, 6.39], [2.793, 5.748, 6.757], [3.972, 4.904, 5.978], [1.731, 2.239, 8.68], [9.006, 8.667, 5.37], [4.098, 2.493, 12.892], [3.953, 0.147, 9.703], [6.05, 4.673, 8.618], [4.65, 8.21, 11.802], [5.438, 9.182, 6.446], [8.047, 7.608, 6.167], [8.058, 1.578, 6.813], [1.766, 3.738, 15.342], [4.013, 7.902, 10.341], [2.16, 9.079, 7.579], [0.265, 2.458, 6.618], [9.608, 6.411, 8.401], [4.755, 3.789, 8.17], [7.223, 4.09, 9.644], [4.344, 9.781, 12.136], [0.378, 10.358, 10.947], [3.973, 8.956, 5.771], [8.807, 4.051, 11.811], [6.451, 1.424, 6.69], [8.519, 2.439, 14.071], [5.611, 6.682, 14.89], [10.213, 9.863, 7.249], [8.733, 4.347, 10.221], [9.858, 3.389, 9.515], [1.187, 9.284, 5.171], [5.476, 5.966, 9.376], [6.397, 5.233, 15.031], [9.506, 5.06, 7.503], [9.244, 5.897, 9.899], [2.478, 4.727, 11.79], [5.422, 9.258, 8.089], [1.712, 4.614, 7.229], [3.032, 2.526, 6.496], [6.487, 8.022, 6.04], [5.645, 2.652, 5.978], [3.948, 6.482, 9.564], [9.346, 2.083, 5.952], [3.34, 6.514, 8.069], [2.411, 8.58, 6.043], [6.914, 4.845, 7.237], [6.231, 7.966, 11.78], [8.411, 7.38, 7.776], [0.736, 9.48, 9.667], [8.264, 8.717, 15.494], [0.777, 2.734, 9.966], [0.404, 7.352, 8.172], [8.251, 6.157, 5.453], [1.647, 2.975, 7.251], [6.047, 0.08, 5.887], [3.376, 0.185, 11.21], [5.942, 1.275, 8.223], [8.602, 3.942, 13.408], [10.173, 9.781, 5.628], [5.476, 10.496, 9.118], [8.738, 3.546, 5.468], [5.659, 2.247, 13.061], [0.667, 8.96, 8.193], [7.537, 5.844, 16.048], [1.855, 10.194, 11.748], [3.728, 4.04, 12.572], [1.255, 4.21, 19.75], [1.665, 4.301, 22.056], [8.662, 4.295, 22.062], [-0.087, 0.16, 21.764], [-0.082, 6.884, 23.157], [6.619, 8.056, 19.506], [5.513, 6.582, 20.135], [6.916, 5.41, 21.777], [-0.049, 8.285, 19.332], [6.916, 0.161, 21.771], [5.168, 5.741, 23.588], [-0.102, 2.881, 21.573], [3.414, 1.632, 23.157], [8.65, 7.956, 12.642], [1.663, 0.492, 23.574], [0.465, 2.552, 17.675], [5.162, 2.929, 23.541], [1.642, 9.221, 19.988], [1.673, 8.184, 23.52], [3.432, 8.134, 21.568], [-0.091, 1.633, 23.156], [8.536, 9.246, 19.799], [3.423, 6.887, 23.156], [-0.038, 10.108, 13.746], [8.669, 8.182, 23.534], [1.288, 1.311, 19.683], [1.669, 5.745, 23.58], [1.657, 2.931, 23.523], [5.168, 9.546, 22.052], [3.317, 8.254, 19.349], [8.665, 0.486, 23.582], [3.418, 0.161, 21.762], [5.173, 8.183, 23.532], [3.63, 3.116, 16.028], [1.654, 0.598, 17.815], [5.168, 4.296, 22.064], [3.234, 9.769, 17.858], [5.033, 0.199, 17.355], [3.108, 6.261, 19.365], [6.972, 3.006, 19.434], [5.16, 0.486, 23.579], [8.849, 1.584, 19.352], [7.884, 7.22, 18.1], [6.912, 1.633, 23.164], [0.214, 5.431, 16.64], [8.664, 9.546, 22.054], [5.083, 9.358, 19.806], [8.671, 5.739, 23.586], [3.422, 2.882, 21.575], [6.845, 9.521, 17.685], [3.42, 5.408, 21.772], [4.859, 5.368, 18.7], [3.456, 1.724, 11.612], [5.196, 3.815, 19.951], [8.747, 3.587, 16.85], [8.656, 2.93, 23.539], [6.91, 2.879, 21.578], [1.666, 9.55, 22.048], [10.159, 6.314, 19.029], [-0.085, 5.407, 21.771], [1.551, 5.649, 18.238], [0.172, 7.201, 14.584], [9.973, 2.585, 15.828], [8.809, 4.061, 19.729], [6.487, 1.315, 18.45], [-0.252, 9.95, 18.017], [6.716, 7.761, 16.414], [6.758, 4.613, 18.218], [-0.088, 8.132, 21.571], [6.921, 6.886, 23.163], [8.694, 5.334, 17.834], [6.922, 8.131, 21.573], [6.768, 1.397, 14.382], [3.929, 7.424, 13.012], [3.296, 4.547, 17.462], [1.555, 7.672, 18.102], [5.427, 1.343, 15.833], [2.639, 9.196, 14.726], [8.694, 1.001, 16.46], [5.214, 7.284, 17.785], [3.835, 7.809, 14.868], [5.084, 9.014, 15.803], [9.929, 4.372, 14.277], [3.403, 1.692, 17.402], [3.245, 1.941, 14.183], [0.089, 2.71, 19.547], [7.573, 9.366, 11.719], [1.05, 0.982, 15.861], [7.26, 10.303, 13.215], [9.523, 8.563, 14.152], [9.347, 9.966, 11.234], [8.395, 0.204, 18.112], [7.241, 4.76, 13.731], [1.635, 5.478, 12.945], [1.062, 5.458, 14.819], [5.329, 4.125, 15.498], [1.795, 0.334, 14.17], [2.686, 6.433, 15.448]]}, "run_times": ["melt and quench of 2 cells with the learned potential PET-MAD, 64 runs (170 atoms): 2,195 to 5,505 s each on 4 vCPUs (AMD EPYC, Intel Xeon).", "r²SCAN relaxation, 126 runs (170 atoms): 146 to 971 s each on 16 vCPUs (AMD EPYC, Intel Xeon).", "HSE06 single point, 4 runs (170 atoms): 446 to 531 s each on 16 vCPUs (AMD EPYC)."]}